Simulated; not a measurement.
{"formula": "CuPdSe3", "space_group": "P2_1/m", "property": "plasma frequency and Fermi velocity", "method": {"name": "r²SCAN", "program": "The DFT code and BoltzTraP2 26.3.1", "known_error": "In our tests on 28 metals, its plasma frequencies missed the measured ones by 13% in the median and were mostly too high, most of all in the magnets Fe and FeSn, at 1.7 and 2.6 times the measured."}, "notes": ["BoltzTraP2 interpolated the bands from 748 irreducible k-points. The sums over the Fermi surface are at 300 K, without spin–orbit coupling. The plasma frequency is Drude's, unscreened. All electrons are taken to have one mean free path λ, which isn't calculated. Correlations that make electrons heavier are left out."], "structure": {"cell": {"a": 4.98, "b": 3.802, "c": 11.266, "beta": 103.66}, "sites": [["Cu", "2e", 0.2215, 0.25, 0.091], ["Pd", "2e", 0.1221, 0.25, 0.6534], ["Se", "2e", 0.0459, 0.25, 0.8772], ["Se", "2e", 0.2065, 0.25, 0.4295], ["Se", "2e", 0.5538, 0.25, 0.278]], "relaxed_in": "r²SCAN", "starting_structure": "a calculated one from the Alexandria database"}, "values": {"plasma_frequency_eV": 2.59, "rms_fermi_velocity_1e5_m_per_s": 3.75, "resistivity_times_mean_free_path_1e-16_ohm_m2": 28.8, "lowest_plasma_frequency_eV": 1.46, "highest_plasma_frequency_eV": 3.0, "resistivity_times_mean_free_path_along_best_axis_1e-16_ohm_m2": 20.0, "resistivity_times_mean_free_path_along_worst_axis_1e-16_ohm_m2": 82.6}, "ground_state": {"method": "r²SCAN", "program": "dft", "energy_above_hull_meV_per_atom": 88, "magnetic_order": "none"}, "notes_on_the_results": {"notes": ["The plasma frequency is 1.46 eV at 13° from the normal to the bc plane and 3.00 across that direction, with a root mean square of 2.59. On their own k-mesh, these sums have 0.38 states per eV and atom at the Fermi level.", "The resistivity times λ is 20.0 × 10⁻¹⁶ Ω m² along b, 23.6 at 11° from c and 82.6 at 11° from the normal to the bc plane, with a harmonic mean of 28.8."]}, "run_times": {"this_property": ["r²SCAN single point with band energies, 5 runs (10 atoms, 210 k-points): from 20 s (bands at 280 k-points) to 40 s (bands at 320 k-points) on 16 vCPUs (Intel Xeon), summing to 2.3 min.", "BoltzTraP2, band interpolation and Boltzmann transport, 3 runs (10 atoms): from 2 s (6 bands, 110 irreducible k-points) to 4 s (8 bands, 748 irreducible k-points) on 4 vCPUs (Intel Xeon), summing to 9 s.", "Together these used 37 vCPU-minutes."]}}